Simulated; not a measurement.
{"formula": "Sr3Au2Sn4", "space_group": "C2/m", "property": "relaxed structure and formation energy", "method": {"name": "r²SCAN", "program": "dft", "known_error": "On alloys and other crystals with few anions or none in our tests, it missed measured formation enthalpies by 0.05 eV per atom and volumes by 1.5% on average. Its competing phases and elements may have used any of our builds. Put on one zero, their energies agreed within 0.13 meV per atom in nine of ten, but about one magnetic run in fifty ended in another state."}, "notes": ["DFT took every step of the relaxation. No distortion of lower symmetry was looked for, except any that an order of spins or orbitals brings, so the crystal may be unstable against one.", "The values with spin–orbit coupling rest on a further run, with no atom moved. All the others leave it out.", "The hull is built from a list of measured and predicted phases of these elements, in the same method. Most of those were relaxed by a learned potential and then loosely by DFT, which in a few left the potential's cell as it was.", "In our tests the cohesive energies of 22 transition metals missed by 0.4 eV per atom on average, and a compound carries its elements' errors in proportion.", "The states at the Fermi level are averaged over about 0.1 eV.", "A label such as Sr1 counts that element's sites, in the structure's order.", "The formation energy is relative to fcc Sr (ferromagnetic in r²SCAN, unlike the real metal; the moments lower that metal by about 8 meV per Sr atom), fcc Au and grey Sn.", "Our list of phases has no other structure of this formula, so none was compared.", "r²SCAN puts grey tin, the reference for Sn, about 0.1 eV per atom too far below white tin, the metal (against the real difference in Mehl et al., arXiv:2010.07168). So a metal's formation energy can be about 0.1 eV too high for each Sn atom, as our fit to measured intermetallics also finds, with a wide scatter. That changes its energy above the hull only where elemental Sn is a competing phase."], "caution": "Some of these results are doubtful; see the notes after them.", "structure": {"cell": {"a": 11.657, "b": 4.858, "c": 9.439, "beta": 104.22}, "sites": [["Sr", "2a", 0, 0, 0], ["Sr", "4i", 0.3675, 0, 0.31], ["Au", "4i", 0.3325, 0, 0.6621], ["Sn", "4i", 0.1008, 0, 0.4268], ["Sn", "4i", 0.294, 0, 0.9385]], "relaxed_in": "r²SCAN", "before_relaxation": {"source": "a calculated one from the Alexandria database", "space_group": "C2/m", "cell": {"a": 11.672, "b": 4.917, "c": 9.489, "beta": 104.62}, "sites": [["Sr", "2a", 0, 0, 0], ["Sr", "4i", 0.3672, 0, 0.31], ["Au", "4i", 0.3319, 0, 0.6622], ["Sn", "4i", 0.1001, 0, 0.426], ["Sn", "4i", 0.2956, 0, 0.9406]]}}, "values": {"formation_energy_eV_per_atom": -0.7, "energy_above_hull_meV_per_atom": 45, "cohesive_energy_eV_per_atom": 3.51, "band_gap_eV": 0.0, "states_at_fermi_level_per_eV_per_atom": 0.4, "unenhanced_sommerfeld_coefficient_mJ_per_K2_per_mol_of_atoms": 0.93, "density_g_per_cm3": 7.25, "volume_Å3_per_atom": 28.79, "magnetic_order": "none", "formation_energy_with_spin_orbit_eV_per_atom": -0.706, "band_gap_with_spin_orbit_eV": 0.0, "states_at_fermi_level_with_spin_orbit_per_eV_per_atom": 0.4, "dimensions_of_bonding": 3, "is_polar": false, "nearest_neighbours_Å": {"Au–Sn": 2.74, "Sr–Sn": 3.36}, "neighbours": {"Sr1": "8 Sn (4 at 3.36, 2 at 3.61 and 2 at 3.91 Å)", "Sr2": "8 Sn at 3.40 to 3.61 Å and 4 Au (2 at 3.42, 1 at 3.44 and 1 at 3.45 Å)", "Au": "4 Sn (2 at 2.74, 1 at 2.75 and 1 at 3.05 Å) and 4 Sr (2 at 3.42, 1 at 3.44 and 1 at 3.45 Å)", "Sn1": "3 Au (2 at 2.74 and 1 at 3.05 Å), 1 Sn at 3.00 Å and 6 Sr at 3.43 to 3.91 Å", "Sn2": "1 Au at 2.75 Å, 2 Sn at 2.98 Å and 6 Sr at 3.36 to 3.61 Å"}, "lowest_mixture_of_other_formulas": [{"formula": "SrAuSn", "space_group": "Pnma", "share_of_atoms": 0.667, "formation_energy_eV_per_atom": -0.815, "structure_is_from": "the Materials Project"}, {"formula": "SrSn2", "space_group": "P6_3mc", "share_of_atoms": 0.333, "formation_energy_eV_per_atom": -0.604, "structure_is_by_analogy": true}], "energy_above_that_mixture_meV_per_atom": 45, "lower_form_from_a_second_start": {"space_group": "C2/m", "cell": {"a": 12.428, "b": 4.708, "c": 9.425, "beta": 100.94}, "sites": [["Sr", "2a", 0, 0, 0], ["Sr", "4i", 0.3366, 0, 0.3418], ["Au", "4i", 0.3983, 0, 0.725], ["Sn", "4i", 0.0574, 0, 0.3835], ["Sn", "4i", 0.2664, 0, 0.919]]}}, "notes_on_the_results": {"notes": ["Started from a learned potential's guess instead, DFT relaxes the crystal into another form, with space group C2/m and 30.08 Å³ per atom, which is 17 meV per atom lower, and which the energy above the hull doesn't count.", "Neighbours in that form: Sr1 has 8 Sn (2 at 3.54, 2 at 3.55 and 4 at 3.70 Å) and 4 Au at 3.55 Å. Sr2 has 8 Sn at 3.47 to 3.91 Å and 4 Au (1 at 3.47, 1 at 3.55 and 2 at 3.71 Å). Au has 3 Sn (2 at 2.67 and 1 at 2.68 Å) and 6 Sr (1 at 3.47, 3 at 3.55 and 2 at 3.71 Å). Sn1 has 2 Au at 2.67 Å, 1 Sn at 2.84 Å and 6 Sr at 3.55 to 3.58 Å. Sn2 has 1 Au at 2.68 Å, 2 Sn at 2.88 Å and 6 Sr at 3.47 to 3.91 Å.", "The other values and the later notes are of the crystal, and not of that form.", "No moments survive from a start with parallel spins."]}, "run_times": {"relaxation_and_ground_state": ["The learned potential PET-MAD, first guess at the structure, which DFT may not use (9 atoms): 13 s on 4 vCPUs (AMD EPYC).", "r²SCAN single point, 5 runs (9 atoms): from 9 s (36 k-points, spin-polarised) to 33 s (120 k-points, spin-polarised, light settings) on 4 vCPUs (Intel Xeon), summing to 1.9 min.", "r²SCAN single point, 3 runs (9 atoms): from 6 s (162 k-points, spin-polarised, light settings) to 33 s (400 k-points) on 16 vCPUs, summing to 47 s.", "r²SCAN relaxation, 3 runs (9 atoms): from 7 s (60 k-points, 4 steps) to 14 s (162 k-points, 8 steps) on 16 vCPUs, summing to 32 s.", "r²SCAN single point with band energies (9 atoms, 192 k-points, bands at 236 k-points): 33 s on 16 vCPUs (Intel Xeon).", "r²SCAN single point with density of states (9 atoms, 100 k-points, 800-point k-mesh for the density of states): 25 s on 16 vCPUs (Intel Xeon).", "r²SCAN+SOC single point with density of states (9 atoms, 100 k-points, 800-point k-mesh for the density of states): 51 s on 16 vCPUs (Intel Xeon).", "Together these used 59 vCPU-minutes."]}}